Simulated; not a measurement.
{"formula": "BaTa2O6", "space_group": "Pbam", "property": "vacancy", "of": {"defect": "O vacancy", "site": ["O", "4h", 0.1959, 0.5359, 0.5], "charge": 0}, "method": {"name": "r²SCAN supercell, relaxed in a fixed cell", "program": "dft", "known_error": "In 25 pure metals the vacancy's energy was 0.3 eV from the measured one on average and up to 1.1 eV off, and O's in twelve oxides 0.8 eV and up to 1.9; no alloy or metallic compound was checked, and of magnetic compounds only two oxides, whose O vacancies were 0.3 and 0.9 eV too high."}, "notes": ["It is in a supercell of 108 atoms that repeats every 12.1 Å.", "In the compound the chemical potential of O is at most its element's, and wherever it is lower, the vacancy costs less by as much.", "Only the neutral defect was calculated, though in a crystal with a gap a charged one may cost less.", "An element's sites are numbered in the order in which the structure lists them.", "The values leave out spin–orbit coupling.", "The remaining notes are on the crystal's structure and ground state.", "In a wide-gap oxide of Ti, V, Nb, Ta, Mo or W, the gap in r²SCAN is typically 0 to 15% below the measured edge of absorption, by our tests."], "structure": {"cell": {"a": 6.097, "b": 10.448, "c": 3.916}, "sites": [["Ba", "2a", 0, 0, 0], ["Ta", "4h", 0.0514, 0.3502, 0.5], ["O", "4g", 0.0862, 0.3473, 0], ["O", "4h", 0.1185, 0.8027, 0.5], ["O", "4h", 0.1959, 0.5359, 0.5]], "relaxed_in": "r²SCAN", "starting_structure": "a guess, made by putting other elements into another crystal's structure, and relaxing or resizing it with learned potentials"}, "values": {"formation_energy_with_its_atom_put_in_its_element_eV": 6.06, "the_same_with_no_atom_moved_eV": 6.21, "element_as": "O₂ molecules", "change_of_net_moment_muB": 0.0}, "ground_state": {"method": "r²SCAN", "program": "dft", "energy_above_hull_meV_per_atom": 0, "magnetic_order": "none"}, "notes_on_the_results": {"notes": ["Of the sites that DFT relaxed, the cheapest is O3.", "Relaxing moves the nearest atoms: 2 Ta by 0.02 Å inwards on average.", "The crystal's gap in r²SCAN is 3.47 eV, and the vacancy leaves 2.0 electrons in it, about 2.3 eV above the valence band.", "A learned potential (PET-OMat) gave DFT its first guesses, and found no other low minimum by pushing the atoms around this vacancy. Also relaxed: O1 from the undistorted crystal, 0.59 eV higher (its largest move is O's 0.09 Å and its highest filled level lies about 3.0 eV above the valence band); O2 from the undistorted crystal, 0.77 eV higher (its largest move is O's 0.17 Å and its highest filled level lies about 2.4 eV above the valence band); O1 from its first guess, 0.86 eV higher (its largest move is O's 0.30 Å, its shortest new contact is Ba–O at 3.23 Å and its highest filled level lies about 3.3 eV above the valence band); O2 from its first guess, 1.38 eV higher."]}, "run_times": {"this_property": ["The learned potential PET-OMat, relaxations of a supercell with a vacancy (107 atoms, 3 defect positions): 2.0 min on 16 vCPUs (AMD EPYC).", "r²SCAN relaxation in a fixed cell, 6 runs (4 k-points): from 31 s (107 atoms, 6 steps) to 81 s (107 atoms, 11 steps) on 16 vCPUs (AMD EPYC), summing to 5.3 min.", "r²SCAN single point, 14 runs (107 atoms): from 23 s (4 k-points) to 84 s (4 k-points, spin-polarised) on 16 vCPUs (AMD EPYC), summing to 13 min.", "r²SCAN single point, 2 runs (18 atoms): 8 s (24 k-points) and 14 s (96 k-points) on 4 vCPUs (AMD EPYC).", "Together these used 5.4 vCPU-hours.", "Its runs, timed or not, include those on the perfect crystal, but not any shared ones behind its element's energy."]}}